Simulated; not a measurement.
{"formula": "Ag6SnF12", "space_group": "R-3", "property": "Mössbauer parameters", "of": {"nucleus": "119Sn"}, "method": {"name": "r²SCAN", "program": "dft", "known_error": "In our tests its isomer shifts missed 27 measured ones by 0.12 mm/s on average, and its splittings were typically a quarter off, and too large for tin(II)."}, "notes": ["The parameters are for atoms at rest. Velocities are for the γ ray of 23.87 keV. The splitting has the sign of eQVzz, for the excited level's tabulated quadrupole moment Q of −132 mb (Stone, IAEA, INDC(NDS)-0833, 2021).", "The hyperfine field rests on the calculated magnetic order, leaves out its orbital and dipolar parts, and isn't given as a value. At Sb in Pd₂MnSb it was 15% too large (Phys. Rev. C 13, OSTI 7362589).", "The isomer shift is against CaSnO₃ or SnO₂, from the density at the nucleus by a straight line that is fitted to the measured shifts of 27 sites. How well it ranks similar crystals hasn't been tested.", "Spin–orbit coupling is left out, which can move the gradients at and beside Sn. In our tests it moved some heavy elements' by next to nothing, and Bi's in Bi₂Se₃ by over half.", "The gradients are those of the magnetic state, whose order, uneven filling of the orbitals or slight distortion can give a site a gradient or an asymmetry that the structure's symmetry forbids.", "The remaining notes are on the crystal's structure and ground state.", "Without a U, r²SCAN can turn an insulating oxide or halide with moments into a metal.", "r²SCAN can give a metal moments that are too large, or that the real one lacks, and can choose the wrong order."], "structure": {"cell": {"a": 10.101, "c": 9.754}, "sites": [["Ag", "18f", 0.0389, 0.2474, 0.6463], ["Sn", "3a", 0, 0, 0], ["F", "18f", 0.0194, 0.2312, 0.3974], ["F", "18f", 0.0547, 0.1826, 0.8866]], "relaxed_in": "r²SCAN", "starting_structure": "a calculated one from the Open Quantum Materials Database"}, "values": {"sites": {"Sn": {"isomer_shift_mm_per_s": -0.21, "quadrupole_splitting_mm_per_s": -0.16, "Vzz_1e21_V_per_m2": 1.88, "asymmetry": 0, "Vzz_axis": "along c", "contact_hyperfine_field_T": null}}}, "ground_state": {"method": "r²SCAN", "program": "dft", "energy_above_hull_meV_per_atom": 5, "magnetic_order": "ferromagnetic"}, "notes_on_the_results": {"notes": ["At Sn the calculation gives a contact hyperfine field of −1.7 T, counted as positive along the crystal's net spin moment.", "By Löwdin's projections, Sn's valence shell holds 0.73 s and 1.24 p electrons, of which the p orbital along the axis of Vzz holds 0.40 electrons, and the two across it 0.42 each on average. These counts move charge from anions to cations, so they compare only between sites with like neighbours, and to about 0.03 electron. In our tests an imbalance of under 0.2 electron followed the gradient poorly. In a few test crystals an s electron was worth about +3.6 mm/s of shift, and a p electron −0.4.", "The remaining notes are on the crystal's structure and ground state.", "The ground state's Fermi level lies about 0.3 eV below a gap of about 1.3 eV, with 2 holes between them for every 19 atoms."]}, "run_times": {"this_property": ["r²SCAN single point with electric field gradients, 2 runs (19 atoms, spin-polarised): 39 s (320 k-points) and 92 s (800 k-points) on 16 vCPUs (AMD EPYC).", "r²SCAN single point (19 atoms, 324 k-points, spin-polarised): 71 s on 16 vCPUs (AMD EPYC).", "Together these used 54 vCPU-minutes."]}}